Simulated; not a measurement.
{"formula": "Cu2HgGeSe2S2", "space_group": "C2", "property": "orbital make-up of the electronic states", "method": {"name": "r²SCAN, with Löwdin's projections of the states", "program": "our DFT code", "known_error": "In our tests on 61 crystals, our DFT code and VASP agreed within 0.05 eV on a centre and 1 point on a share nine times in ten, but another choice of orbitals often changes a share by 10 to 60% of itself, and typically moves a centre by 0.1 eV, or by 0.3 for an early metal's d and 0.7 for a metal's p."}, "notes": ["Our DFT code projects the states on free atoms' orbitals, made orthogonal by Löwdin's method, and our own script averages over energy, so counts and shares are approximate.", "A shell's centre is the mean energy of the middle 80% of its filled states, over all its element's atoms, and its marks are the means around their 10% and 90% points. Its count includes its share of the bonds, so a formally empty shell has one too.", "Energies are from the valence-band top, and states are counted down to −12 eV, or −17 for Hg 5d, Ge 4s, Ge 4p, Se 4p and S 3p. A shell may have gaps between its marks, so its centre is a mean and needn't be a level. Weight in a distant band can pull a mark far out, and the centre too.", "The shares of the highest filled and the lowest empty state are means over any states that are degenerate with them. Those within 0.3 eV can differ, since a flatter band nearby can outweigh that state.", "These states are calculated without spin–orbit coupling, which would split Hg 5d and Se 4p, and could mix or swap the make-up of the band edges.", "The remaining notes are on the crystal's structure and ground state.", "The ground state's two gaps alone don't show whether spin–orbit coupling has inverted the bands.", "r²SCAN puts Cu's and Ag's filled d levels too high, so such a compound's gap is typically 0.6 to 1.1 eV too narrow, and can close."], "caution": "Some of these results are doubtful; see the notes after them.", "structure": {"cell": {"a": 12.11, "b": 5.64, "c": 5.656, "beta": 117.1}, "sites": [["Cu", "4c", 0.2505, 0, 0.2803], ["Hg", "2a", 0, 0.5024, 0], ["Ge", "2b", 0, 0.0176, 0.5], ["Se", "4c", 0.1398, 0.7805, 0.8652], ["S", "4c", 0.1323, 0.234, 0.4036]], "relaxed_in": "r²SCAN", "starting_structure": "a calculated one from the Open Quantum Materials Database"}, "values": {"filled_shells": {"Cu 3d": {"electrons_per_atom": 9.8, "centre_eV": -1.95, "lower_mark_eV": -3.8, "upper_mark_eV": -0.8}, "Hg 5d": {"electrons_per_atom": 10.0, "centre_eV": -7.34, "lower_mark_eV": -7.6, "upper_mark_eV": -5.9}, "Ge 4s": {"electrons_per_atom": 1.3, "centre_eV": -10.47, "lower_mark_eV": -15.1, "upper_mark_eV": -5.2}, "Ge 4p": {"electrons_per_atom": 2.2, "centre_eV": null, "lower_mark_eV": null, "upper_mark_eV": -2.3}, "Se 4p": {"electrons_per_atom": 4.7, "centre_eV": -3.65, "lower_mark_eV": -6.6, "upper_mark_eV": -0.9}, "S 3p": {"electrons_per_atom": 4.8, "centre_eV": -4.21, "lower_mark_eV": -7.1, "upper_mark_eV": -1.1}}, "shares_within_0.3_eV_of_the_valence_band_top_percent": {"Cu 3d": 45, "Se 4p": 27, "S 3p": 22, "Hg 5d": 1, "Ge 4p": 1, "the rest": 3}, "shares_within_0.3_eV_of_the_conduction_band_bottom_percent": {"Se 4p": 18, "S 3p": 13, "Cu 3d": 11, "Ge 4s": 10, "Hg 5d": 1, "the rest": 48}, "shares_of_the_highest_filled_state_percent": {"Cu 3d": 43, "Se 4p": 27, "S 3p": 26, "Hg 5d": 1, "the rest": 3}, "shares_of_the_lowest_empty_state_percent": {"Se 4p": 14, "Ge 4s": 11, "S 3p": 8, "Cu 3d": 8, "Hg 5d": 1, "the rest": 58}}, "ground_state": {"method": "r²SCAN", "program": "our DFT code", "energy_above_hull_meV_per_atom": 19, "magnetic_order": "none"}, "notes_on_the_results": {"notes": ["Part of Ge 4p lies far down, among the s bands, which pull its lower mark down to −14.1 eV, and can pull its centre too, which comes out at −6.76 eV, so neither is given as a value.", "At the conduction-band bottom the band is so light that few k-points lie near it, so the shares within 0.3 eV of it may be off by 10 points.", "The rest of the states lies in shells that aren't named, such as most elements' outer s, or in no orbital, as between the atoms. At the conduction-band bottom it is so large that the named shells are a poor description. Most metals' empty p shells aren't projected on, so their neighbours' counts and shares take in part of that weight."]}, "run_times": {"this_property": ["Our DFT code, r²SCAN single point with density of states (8 atoms, 7×7×7 k-mesh, 11×11×11 k-mesh for the density of states): 43 s on 16 vCPUs (AMD EPYC)."]}}